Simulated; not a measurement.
{"formula": "CoCr2SeS3", "space_group": "Imm2", "property": "band gap", "method": {"name": "HSE06, without phonons or spin–orbit coupling", "program": "dft", "known_error": "In our tests on 44 magnetic insulators of 3d metals, HSE06 missed the measured gap, mostly an edge of absorption, by 0.7 eV on average, and was usually too wide."}, "notes": ["The least direct gap is taken within one spin.", "HSE06 can open a false gap in a magnetic chalcogenide, pnictide or intermetallic compound of V, Cr, Fe, Co or Ni that is really a metal, or make a real gap far too wide: in one of our tests three times the measured one.", "Coordinates of k are in the reciprocal axes of the conventional cell.", "The remaining notes are on the crystal's structure and ground state.", "r²SCAN's large moments can open a gap in a chalcogenide or pnictide of Fe, Co or Ni that is really a metal, as FeSe is, though a real gap may also be over twice as wide.", "r²SCAN can choose the wrong magnetic order, or give one to a crystal that really has none."], "values": {"band_gap_eV": 1.39, "gap_type": "between opposite spins", "valence_top_at": "Γ", "conduction_bottom_at": "zone-boundary point k = (0, 0, 1)", "least_direct_gap_eV": 1.8, "least_direct_gap_at": "Γ"}, "structure": {"cell": {"a": 7.107, "b": 7.095, "c": 10.038}, "sites": [["Co", "2a", 0, 0, 0], ["Co", "2b", 0, 0.5, 0.2715], ["Cr", "4c", 0.2491, 0, 0.3965], ["Cr", "4d", 0, 0.2427, 0.6426], ["Se", "4c", 0.2608, 0, 0.147], ["S", "4c", 0.2363, 0, 0.6369], ["S", "4d", 0, 0.2312, 0.4031], ["S", "4d", 0, 0.271, 0.8814]], "relaxed_in": "r²SCAN", "starting_structure": "a calculated one from the Alexandria database"}, "ground_state": {"method": "r²SCAN", "program": "dft", "energy_above_hull_meV_per_atom": 10, "band_gap_eV": 0.52, "magnetic_order": "ferrimagnetic"}, "notes_on_the_results": {"notes": ["The valence top is in the minority spin, and the conduction bottom in the other."]}, "run_times": {"this_property": ["HSE06 single point with band energies (14 atoms, 3×3×3 k-mesh, bands at 10 k-points, spin-polarised): 62 s on 16 vCPUs (AMD EPYC)."]}}